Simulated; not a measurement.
{"formula": "Rh2FeSn", "space_group": "I4/mmm", "property": "magnetic order and moments", "units": {"net spin moment": "μB per formula unit", "spin moment of Rh": "μB", "spin moment of Fe": "μB"}, "notes": ["An atom's calculated moment is the spin within a sphere whose radius is about 0.4 of its shortest bond. That isn't what is measured: in an ionic crystal it leaves out part of the ion's spin, a tenth in one test. So no difference from a measured moment is worked out.", "A ground state's magnetic order is among collinear orders.", "A ground state's net spin moment is of the spins alone.", "A ground state's spin moment of Rh is of the spin within an atomic sphere.", "A ground state's spin moment of Fe is of the spin within an atomic sphere.", "A hybrid's magnetic order is among a few collinear orders from r²SCAN's search.", "The starting structure is a calculated one from the Materials Project, with 4 atoms in the primitive cell.", "Each ground state has the lowest of a few collinear magnetic orders, which needn't be the real crystal's.", "A method without structure_from relaxed the crystal itself. Its time sums all of its runs on this crystal, with any search of magnetic orders. A method with structure_from starts from that ground state, whose runs its time leaves out, and so does one with relaxed_again_from, which then relaxes the crystal by its own method. Runs on elements and free atoms, which many crystals share, are mostly left out too. Machines differ, so like runs' times can differ severalfold. K-points are counted before symmetry."], "calculated": {"the local density approximation": [{"method": "LDA", "program": "our DFT code", "values": {"magnetic order": "ferromagnetic", "net spin moment": 3.61, "spin moment of Rh": 0.34, "spin moment of Fe": 2.92}, "vCPU_hours": 0.4, "longest_run": "Our DFT code, LDA single point (16 atoms, 180 k-points, spin-polarised, light settings): 64 s on 4 vCPUs (Intel Xeon)"}], "GGAs": [{"method": "AM05", "program": "VASP 6.6.1", "values": {"magnetic order": "ferromagnetic", "net spin moment": 3.77, "spin moment of Rh": 0.36, "spin moment of Fe": 3.06}}, {"method": "BLYP", "program": "our DFT code", "values": {"magnetic order": "ferromagnetic", "net spin moment": 3.91, "spin moment of Rh": 0.4, "spin moment of Fe": 3.14}, "vCPU_hours": 0.29, "longest_run": "Our DFT code, BLYP single point (16 atoms, 180 k-points, spin-polarised, light settings): 33 s on 4 vCPUs (AMD EPYC)"}, {"method": "PBE", "program": "VASP 6.6.1", "values": {"magnetic order": "ferromagnetic", "net spin moment": 3.92, "spin moment of Rh": 0.4, "spin moment of Fe": 3.16}}, {"method": "PBE", "program": "our DFT code", "values": {"magnetic order": "ferromagnetic", "net spin moment": 3.92, "spin moment of Rh": 0.4, "spin moment of Fe": 3.16}, "vCPU_hours": 0.52, "longest_run": "Our DFT code, PBE single point (8 atoms, 810 k-points, spin-polarised): 96 s on 4 vCPUs (Intel Xeon)"}, {"method": "PBEsol", "program": "our DFT code", "values": {"magnetic order": "ferromagnetic", "net spin moment": 3.8, "spin moment of Rh": 0.37, "spin moment of Fe": 3.08}, "vCPU_hours": 0.41, "longest_run": "Our DFT code, PBEsol single point (16 atoms, 180 k-points, spin-polarised, light settings): 69 s on 4 vCPUs (Intel Xeon)"}, {"method": "PBEsol", "program": "VASP 6.6.1", "values": {"magnetic order": "ferromagnetic", "net spin moment": 3.81, "spin moment of Rh": 0.37, "spin moment of Fe": 3.08}}, {"method": "revPBE", "program": "our DFT code", "values": {"magnetic order": "ferromagnetic", "net spin moment": 3.98, "spin moment of Rh": 0.4, "spin moment of Fe": 3.21}, "vCPU_hours": 0.47, "longest_run": "Our DFT code, revPBE single point (16 atoms, 180 k-points, spin-polarised, light settings): 71 s on 4 vCPUs (Intel Xeon)"}, {"method": "RPBE", "program": "our DFT code", "values": {"magnetic order": "ferromagnetic", "net spin moment": 3.99, "spin moment of Rh": 0.41, "spin moment of Fe": 3.22}, "vCPU_hours": 0.35, "longest_run": "Our DFT code, RPBE single point (16 atoms, 144 k-points, spin-polarised, light settings): 46 s on 4 vCPUs (Intel Xeon)"}], "GGAs with dispersion forces": [{"method": "BEEF-vdW", "program": "VASP 6.6.1", "values": {"magnetic order": "ferromagnetic", "net spin moment": 3.98, "spin moment of Rh": 0.42, "spin moment of Fe": 3.21}}, {"method": "optB86b-vdW", "program": "VASP 6.6.1", "values": {"magnetic order": "ferromagnetic", "net spin moment": 3.86, "spin moment of Rh": 0.38, "spin moment of Fe": 3.11}}, {"method": "optB88-vdW", "program": "VASP 6.6.1", "values": {"magnetic order": "ferromagnetic", "net spin moment": 3.88, "spin moment of Rh": 0.39, "spin moment of Fe": 3.12}}, {"method": "PBE+D3", "program": "our DFT code", "values": {"magnetic order": "ferromagnetic", "net spin moment": 3.86, "spin moment of Rh": 0.39, "spin moment of Fe": 3.11}, "vCPU_hours": 0.42, "longest_run": "Our DFT code, PBE+D3 single point (16 atoms, 144 k-points, spin-polarised, light settings): 48 s on 4 vCPUs (Intel Xeon)"}, {"method": "rev-vdW-DF2", "program": "VASP 6.6.1", "values": {"magnetic order": "ferromagnetic", "net spin moment": 3.85, "spin moment of Rh": 0.38, "spin moment of Fe": 3.1}}, {"method": "revPBE+D3", "program": "our DFT code", "values": {"magnetic order": "ferromagnetic", "net spin moment": 3.87, "spin moment of Rh": 0.39, "spin moment of Fe": 3.12}, "vCPU_hours": 0.41, "longest_run": "Our DFT code, revPBE+D3 single point (16 atoms, 144 k-points, spin-polarised, light settings): 43 s on 4 vCPUs (Intel Xeon)"}, {"method": "rVV10", "program": "VASP 6.6.1", "values": {"magnetic order": "ferromagnetic", "net spin moment": 3.91, "spin moment of Rh": 0.42, "spin moment of Fe": 3.11}}, {"method": "vdW-DF-cx", "program": "VASP 6.6.1", "values": {"magnetic order": "ferromagnetic", "net spin moment": 3.84, "spin moment of Rh": 0.37, "spin moment of Fe": 3.1}}, {"method": "vdW-DF2", "program": "VASP 6.6.1", "values": {"magnetic order": "ferromagnetic", "net spin moment": 3.93, "spin moment of Rh": 0.43, "spin moment of Fe": 3.13}}, {"method": "vdW-DF3-opt2", "program": "VASP 6.6.1", "values": {"magnetic order": "ferromagnetic", "net spin moment": 3.84, "spin moment of Rh": 0.38, "spin moment of Fe": 3.09}}], "meta-GGAs": [{"method": "LAK", "program": "VASP 6.6.1", "values": {"magnetic order": "ferromagnetic", "net spin moment": 4.23, "spin moment of Rh": 0.51, "spin moment of Fe": 3.5}}, {"method": "OFR2", "program": "VASP 6.6.1", "values": {"magnetic order": "ferromagnetic", "net spin moment": 3.98, "spin moment of Rh": 0.41, "spin moment of Fe": 3.2}}, {"method": "r²SCAN", "program": "our DFT code", "notes": ["In our tests r²SCAN made most magnetic metals' net moments too large, a few by over half. A weak moment can be several times too large, and even a large one may not be real."], "values": {"magnetic order": "ferromagnetic", "net spin moment": 4.13, "spin moment of Rh": 0.43, "spin moment of Fe": 3.38}, "vCPU_hours": 0.89, "longest_run": "Our DFT code, r²SCAN relaxation (4 atoms, 3,456 k-points, spin-polarised, 4 steps): 52 s on 4 vCPUs (Intel Xeon Platinum 8488C)"}, {"method": "r²SCAN", "program": "VASP 6.6.1", "notes": ["In our tests r²SCAN made most magnetic metals' net moments too large, a few by over half. A weak moment can be several times too large, and even a large one may not be real."], "values": {"magnetic order": "ferromagnetic", "net spin moment": 4.12, "spin moment of Rh": 0.43, "spin moment of Fe": 3.38}}, {"method": "r²SCAN", "program": "ABINIT 10.8.3", "notes": ["In our tests r²SCAN made most magnetic metals' net moments too large, a few by over half. A weak moment can be several times too large, and even a large one may not be real."], "values": {"magnetic order": "ferromagnetic", "net spin moment": 4.12, "spin moment of Rh": 0.43, "spin moment of Fe": 3.38}}, {"method": "r²SCAN+D3", "program": "our DFT code", "notes": ["In our tests, without D3, r²SCAN made most magnetic metals' net moments too large, a few by over half. A weak moment can be several times too large, and even a large one may not be real."], "values": {"magnetic order": "ferromagnetic", "net spin moment": 4.11, "spin moment of Rh": 0.43, "spin moment of Fe": 3.37}, "vCPU_hours": 0.93, "longest_run": "Our DFT code, r²SCAN+D3 relaxation (8 atoms, 800 k-points, spin-polarised, 5 steps): 31 s on 16 vCPUs (AMD EPYC)"}, {"method": "r²SCAN+D4", "program": "our DFT code", "notes": ["In our tests, without D4, r²SCAN made most magnetic metals' net moments too large, a few by over half. A weak moment can be several times too large, and even a large one may not be real."], "values": {"magnetic order": "ferromagnetic", "net spin moment": 4.11, "spin moment of Rh": 0.43, "spin moment of Fe": 3.37}, "vCPU_hours": 1.0, "longest_run": "Our DFT code, r²SCAN+D4 single point (16 atoms, 144 k-points, spin-polarised, light settings): 29 s on 4 vCPUs (AMD EPYC)"}, {"method": "r²SCAN+rVV10", "program": "our DFT code", "notes": ["In our tests, without rVV10, r²SCAN made most magnetic metals' net moments too large, a few by over half. A weak moment can be several times too large, and even a large one may not be real."], "values": {"magnetic order": "ferromagnetic", "net spin moment": 4.12, "spin moment of Rh": 0.43, "spin moment of Fe": 3.37}, "vCPU_hours": 0.97, "longest_run": "Our DFT code, r²SCAN+rVV10 relaxation (16 atoms, 243 k-points, spin-polarised, 4 steps): 29 s on 16 vCPUs (AMD EPYC)"}], "hybrid functionals": [{"method": "B3LYP", "program": "our DFT code", "notes": ["In a magnetic alloy or element, B3LYP has several states of the d orbitals, and one of lower symmetry may lie below this one. In our tests in HSE06 one did in four of eight such metals, by 0.04 to 0.21 eV per atom. Opposed spins can themselves lower the symmetry and reach such a state, so the difference between the two orders may be off by as much."], "values": {"magnetic order": "ferromagnetic", "net spin moment": 4.23, "spin moment of Rh": 0.44, "spin moment of Fe": 3.51}, "vCPU_hours": 17, "longest_run": "Our DFT code, B3LYP relaxation (8 atoms, 216 k-points, spin-polarised, 6 steps): 25 min on 16 vCPUs (AMD EPYC)"}, {"method": "HSE06", "program": "our DFT code", "notes": ["In a magnetic alloy or element, HSE06 has several states of the d orbitals, and one of lower symmetry may lie below this one. In our tests in HSE06 one did in four of eight such metals, by 0.04 to 0.21 eV per atom. Opposed spins can themselves lower the symmetry and reach such a state, so the difference between the two orders may be off by as much."], "values": {"magnetic order": "ferromagnetic", "net spin moment": 4.3, "spin moment of Rh": 0.44, "spin moment of Fe": 3.62}, "vCPU_hours": 20, "longest_run": "Our DFT code, HSE06 relaxation (8 atoms, 216 k-points, spin-polarised, 8 steps): 47 min on 16 vCPUs (Intel Xeon)"}, {"method": "HSE06+D3", "program": "our DFT code", "notes": ["In a magnetic alloy or element, HSE06+D3 has several states of the d orbitals, and one of lower symmetry may lie below this one. In our tests in HSE06 one did in four of eight such metals, by 0.04 to 0.21 eV per atom. Opposed spins can themselves lower the symmetry and reach such a state, so the difference between the two orders may be off by as much."], "values": {"magnetic order": "ferromagnetic", "net spin moment": 4.27, "spin moment of Rh": 0.43, "spin moment of Fe": 3.59}, "vCPU_hours": 11, "longest_run": "Our DFT code, HSE06+D3 relaxation (8 atoms, 216 k-points, spin-polarised, 6 steps): 15 min on 16 vCPUs (AMD EPYC)"}, {"method": "HSEsol", "program": "our DFT code", "notes": ["In a magnetic alloy or element, HSEsol has several states of the d orbitals, and one of lower symmetry may lie below this one. In our tests in HSE06 one did in four of eight such metals, by 0.04 to 0.21 eV per atom. Opposed spins can themselves lower the symmetry and reach such a state, so the difference between the two orders may be off by as much."], "values": {"magnetic order": "ferromagnetic", "net spin moment": 4.28, "spin moment of Rh": 0.43, "spin moment of Fe": 3.59}, "vCPU_hours": 9.7, "longest_run": "Our DFT code, HSEsol relaxation (8 atoms, 216 k-points, spin-polarised, 5 steps): 12 min on 16 vCPUs (AMD EPYC)"}, {"method": "PBE0", "program": "our DFT code", "notes": ["In a magnetic alloy or element, PBE0 has several states of the d orbitals, and one of lower symmetry may lie below this one. In our tests in HSE06 one did in four of eight such metals, by 0.04 to 0.21 eV per atom. Opposed spins can themselves lower the symmetry and reach such a state, so the difference between the two orders may be off by as much."], "values": {"magnetic order": "ferromagnetic", "net spin moment": 4.24, "spin moment of Rh": 0.42, "spin moment of Fe": 3.62}, "vCPU_hours": 24, "longest_run": "Our DFT code, PBE0 relaxation (8 atoms, 216 k-points, spin-polarised, 5 steps): 32 min on 16 vCPUs (Intel Xeon)"}, {"method": "r²SCAN0", "program": "our DFT code", "notes": ["In a magnetic alloy or element, r²SCAN0 has several states of the d orbitals, and one of lower symmetry may lie below this one. In our tests in HSE06 one did in four of eight such metals, by 0.04 to 0.21 eV per atom. Opposed spins can themselves lower the symmetry and reach such a state, so the difference between the two orders may be off by as much."], "values": {"magnetic order": "ferromagnetic", "net spin moment": 4.36, "spin moment of Rh": 0.46, "spin moment of Fe": 3.72}, "vCPU_hours": 19, "longest_run": "Our DFT code, r²SCAN0 single point (8 atoms, 216 k-points, spin-polarised): 23 min on 16 vCPUs (Intel Xeon)"}, {"method": "r²SCANh", "program": "our DFT code", "notes": ["In a magnetic alloy or element, r²SCANh has several states of the d orbitals, and one of lower symmetry may lie below this one. In our tests in HSE06 one did in four of eight such metals, by 0.04 to 0.21 eV per atom. Opposed spins can themselves lower the symmetry and reach such a state, so the difference between the two orders may be off by as much."], "values": {"magnetic order": "ferromagnetic", "net spin moment": 4.25, "spin moment of Rh": 0.45, "spin moment of Fe": 3.54}, "vCPU_hours": 10, "longest_run": "Our DFT code, r²SCANh relaxation (8 atoms, 216 k-points, spin-polarised, 4 steps): 15 min on 16 vCPUs (Intel Xeon)"}]}, "without_a_value": [{"methods": ["PBE+U in our DFT code"], "why": "Our set-up doesn't run it: PBE+U's Hubbard U and elements' energies were fitted to oxides, and don't hold in an alloy."}, {"methods": ["SCAN in VASP"], "why": "Our set-up doesn't run it."}, {"methods": ["revTPSS in VASP"], "why": "Our set-up doesn't run it."}, {"methods": ["MS2 in VASP"], "why": "It gave no result. The electrons settled in another state when the bands were calculated."}, {"methods": ["r²SCAN-L in VASP"], "why": "Our set-up doesn't run it."}]}